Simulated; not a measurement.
{"series": "Ions by the loss of X from V(O)X3, in the gas", "what_changes": "the ligand X", "about": "These values are gathered from the members' own records, and the series may have further members that aren't given here. A pair of members is compared in the methods that have both. The methods disagree on it if two put it in opposite orders, each by more than any stated margin, and it's otherwise too close to tell if one is within that margin. Signs are counted likewise. A percentage is null where the mean size is within the margin. Agreement between methods doesn't show that they're right.", "quantities": [{"quantity": "the threshold at 0 K of dissociative attachment, with the electron on what is lost, in eV", "methods_and_checks": ["A threshold is the least energy that an electron has to bring for the parts at rest, with no barrier or resonance calculated, and a negative one means that the step gives out energy. Single points in PySCF, in a triple-zeta basis with diffuse functions (quadruple zeta for CCSD(T)), on ωB97X-D3(BJ) structures, with a shared spin–orbit shift and, unless the value is vertical, zero-point energy. A member may never have been made. Each ion has the lowest form that any start reached. Other isomers weren't searched for, and may lie lower. Thresholds of attachment aren't checked against measurements."], "members": [{"member": "e⁻ + V(O)H3 → V(O)H2 + H⁻ (X = H)", "ωB97M-V": 1.26, "PBE0-D3(BJ)": 1.37, "r²SCAN-D4": 1.58, "B2GP-PLYP-D3(BJ)": 1.82, "CCSD(T)": 1.55}, {"member": "e⁻ + V(O)Me3 → V(O)Me2 + CH3⁻ (X = Me)", "ωB97M-V": 2.28, "PBE0-D3(BJ)": 2.41, "r²SCAN-D4": 2.63, "B2GP-PLYP-D3(BJ)": 2.76, "CCSD(T)": 2.56}, {"member": "e⁻ + V(O)Et3 → V(O)Et2 + C2H5⁻ (X = Et)", "note": "V(O)Et2 has 2 further V–C contacts at a bonding distance (2.35 Å) and 2 further V–H contacts at a bonding distance (1.93 Å).", "ωB97M-V": 2.17, "PBE0-D3(BJ)": 2.32, "r²SCAN-D4": 2.52, "B2GP-PLYP-D3(BJ)": 2.72}, {"member": "e⁻ + VOF3 → VOF2 + F⁻ (X = F)", "ωB97M-V": 1.42, "PBE0-D3(BJ)": 1.6, "r²SCAN-D4": 2.08, "B2GP-PLYP-D3(BJ)": 1.89, "CCSD(T)": 1.75}, {"member": "e⁻ + VOCl3 → VOCl2 + Cl⁻ (X = Cl)", "note": "ωB97M-V is 0.51 eV from CCSD(T) for this value, so the main value is unsure. CCSD(T) is unsure, since its triples move it by 0.79 eV for this value.", "ωB97M-V": -0.56, "PBE0-D3(BJ)": -0.3, "r²SCAN-D4": 0.11, "B2GP-PLYP-D3(BJ)": 0.31, "CCSD(T)": -0.05}, {"member": "e⁻ + VOBr3 → VOBr2 + Br⁻ (X = Br)", "note": "ωB97M-V is 0.55 eV from CCSD(T) for this value, so the main value is unsure. CCSD(T) is unsure, since its triples move it by 0.86 eV for this value.", "ωB97M-V": -0.94, "PBE0-D3(BJ)": -0.65, "r²SCAN-D4": -0.25, "B2GP-PLYP-D3(BJ)": 0.15, "CCSD(T)": -0.39}, {"member": "e⁻ + VO(NH2)3 → VO(NH2)2 + NH2⁻ (X = NH2, amido)", "ωB97M-V": 2.24, "PBE0-D3(BJ)": 2.43, "r²SCAN-D4": 2.68, "B2GP-PLYP-D3(BJ)": 2.81, "CCSD(T)": 2.59}, {"member": "e⁻ + VO(OH)3 → VO(OH)2 + OH⁻ (X = OH, hydroxo)", "ωB97M-V": 2.14, "PBE0-D3(BJ)": 2.33, "r²SCAN-D4": 2.69, "B2GP-PLYP-D3(BJ)": 2.63, "CCSD(T)": 2.47}, {"member": "e⁻ + VO(OMe)3 → VO(OMe)2 + OCH3⁻ (X = OMe, methoxo)", "ωB97M-V": 1.94, "PBE0-D3(BJ)": 2.07, "r²SCAN-D4": 2.42, "B2GP-PLYP-D3(BJ)": 2.59}, {"member": "e⁻ + VO(OEt)3 → VO(OEt)2 + OEt⁻ (X = OEt, ethoxo)", "ωB97M-V": 1.84, "PBE0-D3(BJ)": 1.96, "r²SCAN-D4": 2.27, "B2GP-PLYP-D3(BJ)": 2.49}, {"member": "e⁻ + VO(OiPr)3 → VO(OiPr)2 + OiPr⁻ (X = OiPr, isopropoxo)", "ωB97M-V": 1.82, "PBE0-D3(BJ)": 1.95, "r²SCAN-D4": 2.25, "B2GP-PLYP-D3(BJ)": 2.48}], "agreement": {"margin": 0.05, "all methods": {"on_each_member's_sign": {"agree": 9, "disagree": 2}, "on_each_pair's_order": {"agree": 48, "disagree": 2, "too_close_to_tell": 5}}, "PBE0-D3(BJ) against ωB97M-V": {"on_each_member's_sign": {"agree": 11, "disagree": 0}, "on_each_pair's_order": {"agree": 52, "disagree": 0, "too_close_to_tell": 3}, "mean_difference": 0.171, "mean_absolute_difference_as_percent_of_the_mean_size": 10.1, "mean_absolute_difference_in_changes_between_members_as_percent_of_their_mean_size": 5.7}, "r²SCAN-D4 against ωB97M-V": {"on_each_member's_sign": {"agree": 10, "disagree": 1}, "on_each_pair's_order": {"agree": 50, "disagree": 1, "too_close_to_tell": 4}, "mean_difference": 0.488, "mean_absolute_difference_as_percent_of_the_mean_size": 28.9, "mean_absolute_difference_in_changes_between_members_as_percent_of_their_mean_size": 13.8}, "B2GP-PLYP-D3(BJ) against ωB97M-V": {"on_each_member's_sign": {"agree": 9, "disagree": 2}, "on_each_pair's_order": {"agree": 50, "disagree": 0, "too_close_to_tell": 5}, "mean_difference": 0.64, "mean_absolute_difference_as_percent_of_the_mean_size": 37.8, "mean_absolute_difference_in_changes_between_members_as_percent_of_their_mean_size": 17.3}, "CCSD(T) against ωB97M-V": {"on_each_member's_sign": {"agree": 6, "disagree": 0, "too_close_to_tell": 1}, "on_each_pair's_order": {"agree": 20, "disagree": 0, "too_close_to_tell": 1}, "mean_difference": 0.377, "mean_absolute_difference_as_percent_of_the_mean_size": 24.4, "mean_absolute_difference_in_changes_between_members_as_percent_of_their_mean_size": 7.9}}}, {"quantity": "the threshold at 0 K of dissociative ionisation, in eV", "methods_and_checks": ["A threshold is the least energy that an electron has to bring for the parts at rest, with no barrier or resonance calculated, and a negative one means that the step gives out energy. Single points in PySCF, in a triple-zeta basis with diffuse functions (quadruple zeta for CCSD(T)), on ωB97X-D3(BJ) structures, with a shared spin–orbit shift and, unless the value is vertical, zero-point energy. A member may never have been made. Each ion has the lowest form that any start reached. Other isomers weren't searched for, and may lie lower. The check that follows covers only the members that are marked as within it. On 16 measured thresholds of dissociative ionisation (of halomethanes, three hydrides and three carbonyls), ωB97M-V is off by a mean of 0.25 eV (2.1%), which passes the limit of 3% that was set beforehand, as do its trends."], "members": [{"member": "e⁻ + V(O)H3 → V(O)H2⁺ (rearranged) + H + 2 e⁻ (X = H)", "note": "V(O)H2⁺ has 1 new H–H contact at a bonding distance (0.77 Å). So this value isn't comparable with an intact ion's. ωB97M-V is 0.35 eV from CCSD(T) for this value, so the main value is unsure. CCSD(T) is unsure, since its triples move it by 0.64 eV for this value.", "ωB97M-V": 9.37, "PBE0-D3(BJ)": 9.29, "r²SCAN-D4": 9.94, "B2GP-PLYP-D3(BJ)": 9.68, "CCSD(T)": 9.72}, {"member": "e⁻ + V(O)Me3 → V(O)Me2⁺ + CH3 + 2 e⁻ (X = Me)", "ωB97M-V": 10.49, "PBE0-D3(BJ)": 10.48, "r²SCAN-D4": 10.48, "B2GP-PLYP-D3(BJ)": 10.42, "CCSD(T)": 10.46}, {"member": "e⁻ + V(O)Et3 → V(O)Et2⁺ + C2H5 + 2 e⁻ (X = Et)", "ωB97M-V": 9.05, "PBE0-D3(BJ)": 8.96, "r²SCAN-D4": 8.88, "B2GP-PLYP-D3(BJ)": 8.94}, {"member": "e⁻ + VOF3 → VOF2⁺ + F + 2 e⁻ (X = F)", "ωB97M-V": 15.25, "PBE0-D3(BJ)": 15.21, "r²SCAN-D4": 15.38, "B2GP-PLYP-D3(BJ)": 15.08, "CCSD(T)": 15.31}, {"member": "e⁻ + VOCl3 → VOCl2⁺ + Cl + 2 e⁻ (X = Cl)", "ωB97M-V": 13.14, "PBE0-D3(BJ)": 13.16, "r²SCAN-D4": 13.24, "B2GP-PLYP-D3(BJ)": 13.04, "CCSD(T)": 13.14}, {"member": "e⁻ + VOBr3 → VOBr2⁺ + Br + 2 e⁻ (X = Br)", "ωB97M-V": 12.16, "PBE0-D3(BJ)": 12.26, "r²SCAN-D4": 12.35, "B2GP-PLYP-D3(BJ)": 12.18, "CCSD(T)": 12.22}, {"member": "e⁻ + VO(NH2)3 → VO(NH2)2⁺ + NH2 + 2 e⁻ (X = NH2, amido)", "ωB97M-V": 10.93, "PBE0-D3(BJ)": 10.88, "r²SCAN-D4": 10.85, "B2GP-PLYP-D3(BJ)": 10.73, "CCSD(T)": 10.94}, {"member": "e⁻ + VO(OH)3 → VO(OH)2⁺ + OH + 2 e⁻ (X = OH, hydroxo)", "ωB97M-V": 12.82, "PBE0-D3(BJ)": 12.77, "r²SCAN-D4": 12.85, "B2GP-PLYP-D3(BJ)": 12.65, "CCSD(T)": 12.9}, {"member": "e⁻ + VO(OMe)3 → VO(OMe)2⁺ + OCH3 + 2 e⁻ (X = OMe, methoxo)", "ωB97M-V": 11.67, "PBE0-D3(BJ)": 11.57, "r²SCAN-D4": 11.58, "B2GP-PLYP-D3(BJ)": 11.53}, {"member": "e⁻ + VO(OEt)3 → VO(OEt)2⁺ + OEt + 2 e⁻ (X = OEt, ethoxo)", "note": "OEt keeps 1 imaginary mode, of up to 64i cm⁻¹, which pushing the atoms that way didn't remove.", "ωB97M-V": 11.5, "PBE0-D3(BJ)": 11.37, "r²SCAN-D4": 11.37, "B2GP-PLYP-D3(BJ)": 11.38}, {"member": "e⁻ + VO(OiPr)3 → VO(OiPr)2⁺ + OiPr + 2 e⁻ (X = OiPr, isopropoxo)", "ωB97M-V": 11.52, "PBE0-D3(BJ)": 11.38, "r²SCAN-D4": 11.37, "B2GP-PLYP-D3(BJ)": 11.38}], "agreement": {"margin": 0.05, "all methods": {"on_each_member's_sign": {"agree": 11, "disagree": 0}, "on_each_pair's_order": {"agree": 54, "disagree": 0, "too_close_to_tell": 1}}, "PBE0-D3(BJ) against ωB97M-V": {"on_each_member's_sign": {"agree": 11, "disagree": 0}, "on_each_pair's_order": {"agree": 54, "disagree": 0, "too_close_to_tell": 1}, "mean_difference": -0.0518, "mean_absolute_difference_as_percent_of_the_mean_size": 0.6, "mean_absolute_difference_in_changes_between_members_as_percent_of_their_mean_size": 3.9}, "r²SCAN-D4 against ωB97M-V": {"on_each_member's_sign": {"agree": 11, "disagree": 0}, "on_each_pair's_order": {"agree": 54, "disagree": 0, "too_close_to_tell": 1}, "mean_difference": 0.0355, "mean_absolute_difference_as_percent_of_the_mean_size": 1.3, "mean_absolute_difference_in_changes_between_members_as_percent_of_their_mean_size": 11.4}, "B2GP-PLYP-D3(BJ) against ωB97M-V": {"on_each_member's_sign": {"agree": 11, "disagree": 0}, "on_each_pair's_order": {"agree": 54, "disagree": 0, "too_close_to_tell": 1}, "mean_difference": -0.0809, "mean_absolute_difference_as_percent_of_the_mean_size": 1.2, "mean_absolute_difference_in_changes_between_members_as_percent_of_their_mean_size": 6.7}, "CCSD(T) against ωB97M-V": {"on_each_member's_sign": {"agree": 7, "disagree": 0}, "on_each_pair's_order": {"agree": 21, "disagree": 0}, "mean_difference": 0.0757, "mean_absolute_difference_as_percent_of_the_mean_size": 0.7, "mean_absolute_difference_in_changes_between_members_as_percent_of_their_mean_size": 5.4}}}, {"quantity": "the threshold at 0 K of dissociative attachment, with the electron on what remains, in eV", "methods_and_checks": ["A threshold is the least energy that an electron has to bring for the parts at rest, with no barrier or resonance calculated, and a negative one means that the step gives out energy. Single points in PySCF, in a triple-zeta basis with diffuse functions (quadruple zeta for CCSD(T)), on ωB97X-D3(BJ) structures, with a shared spin–orbit shift and, unless the value is vertical, zero-point energy. A member may never have been made. Each ion has the lowest form that any start reached. Other isomers weren't searched for, and may lie lower. Thresholds of attachment aren't checked against measurements."], "members": [{"member": "e⁻ + V(O)H3 → V(O)H2⁻ + H (X = H)", "note": "ωB97M-V is 0.42 eV from CCSD(T) for this value, so the main value is unsure. CCSD(T) is unsure, since its triples move it by 0.62 eV for this value.", "ωB97M-V": -0.03, "PBE0-D3(BJ)": -0.05, "r²SCAN-D4": 0.47, "B2GP-PLYP-D3(BJ)": 0.6, "CCSD(T)": 0.39}, {"member": "e⁻ + V(O)Me3 → V(O)Me2⁻ + CH3 (X = Me)", "note": "ωB97M-V is 0.46 eV from CCSD(T) for this value, so the main value is unsure. CCSD(T) is unsure, since its triples move it by 0.82 eV for this value.", "ωB97M-V": 0.66, "PBE0-D3(BJ)": 0.77, "r²SCAN-D4": 1.17, "B2GP-PLYP-D3(BJ)": 1.37, "CCSD(T)": 1.12}, {"member": "e⁻ + V(O)Et3 → V(O)Et2⁻ (rearranged) + C2H5 (X = Et)", "note": "V(O)Et2⁻ has 2 stretched or broken V–H bonds (3.24, 3.35 Å). So this value isn't comparable with an intact ion's.", "ωB97M-V": 0.68, "PBE0-D3(BJ)": 0.79, "r²SCAN-D4": 1.19, "B2GP-PLYP-D3(BJ)": 1.49}, {"member": "e⁻ + VOF3 → VOF2⁻ + F (X = F)", "note": "ωB97M-V is 0.56 eV from CCSD(T) for this value, so the main value is unsure. CCSD(T) is unsure, since its triples move it by 1.14 eV for this value.", "ωB97M-V": 2.48, "PBE0-D3(BJ)": 2.6, "r²SCAN-D4": 3.43, "B2GP-PLYP-D3(BJ)": 3.29, "CCSD(T)": 3.04}, {"member": "e⁻ + VOCl3 → VOCl2⁻ + Cl (X = Cl)", "note": "ωB97M-V is 0.73 eV from CCSD(T) for this value, so the main value is unsure. CCSD(T) is unsure, since its triples move it by 1.29 eV for this value.", "ωB97M-V": 0.03, "PBE0-D3(BJ)": 0.35, "r²SCAN-D4": 1.11, "B2GP-PLYP-D3(BJ)": 1.24, "CCSD(T)": 0.76}, {"member": "e⁻ + VOBr3 → VOBr2⁻ + Br (X = Br)", "note": "ωB97M-V is 0.87 eV from CCSD(T) for this value, so the main value is unsure. CCSD(T) is unsure, since its triples move it by 1.36 eV for this value.", "ωB97M-V": -0.85, "PBE0-D3(BJ)": -0.38, "r²SCAN-D4": 0.4, "B2GP-PLYP-D3(BJ)": 0.7, "CCSD(T)": 0.02}, {"member": "e⁻ + VO(NH2)3 → VO(NH2)2⁻ + NH2 (X = NH2, amido)", "note": "ωB97M-V is 0.61 eV from CCSD(T) for this value, so the main value is unsure. CCSD(T) is unsure, since its triples move it by 1.09 eV for this value.", "ωB97M-V": 1.99, "PBE0-D3(BJ)": 2.15, "r²SCAN-D4": 2.63, "B2GP-PLYP-D3(BJ)": 2.91, "CCSD(T)": 2.6}, {"member": "e⁻ + VO(OH)3 → VO(OH)2⁻ + OH (X = OH, hydroxo)", "note": "ωB97M-V is 0.63 eV from CCSD(T) for this value, so the main value is unsure. CCSD(T) is unsure, since its triples move it by 1.13 eV for this value.", "ωB97M-V": 2.48, "PBE0-D3(BJ)": 2.63, "r²SCAN-D4": 3.29, "B2GP-PLYP-D3(BJ)": 3.37, "CCSD(T)": 3.11}, {"member": "e⁻ + VO(OMe)3 → VO(OMe)2⁻ + OCH3 (X = OMe, methoxo)", "ωB97M-V": 2.13, "PBE0-D3(BJ)": 2.26, "r²SCAN-D4": 2.91, "B2GP-PLYP-D3(BJ)": 3.25}, {"member": "e⁻ + VO(OEt)3 → VO(OEt)2⁻ + OEt (X = OEt, ethoxo)", "note": "OEt keeps 1 imaginary mode, of up to 64i cm⁻¹, which pushing the atoms that way didn't remove.", "ωB97M-V": 2.08, "PBE0-D3(BJ)": 2.22, "r²SCAN-D4": 2.85, "B2GP-PLYP-D3(BJ)": 3.24}, {"member": "e⁻ + VO(OiPr)3 → VO(OiPr)2⁻ + OiPr (X = OiPr, isopropoxo)", "ωB97M-V": 2.19, "PBE0-D3(BJ)": 2.34, "r²SCAN-D4": 2.96, "B2GP-PLYP-D3(BJ)": 3.36}], "agreement": {"margin": 0.05, "all methods": {"on_each_member's_sign": {"agree": 8, "disagree": 1, "too_close_to_tell": 2}, "on_each_pair's_order": {"agree": 46, "disagree": 3, "too_close_to_tell": 6}}, "PBE0-D3(BJ) against ωB97M-V": {"on_each_member's_sign": {"agree": 9, "disagree": 0, "too_close_to_tell": 2}, "on_each_pair's_order": {"agree": 52, "disagree": 0, "too_close_to_tell": 3}, "mean_difference": 0.167, "mean_absolute_difference_as_percent_of_the_mean_size": 12.1, "mean_absolute_difference_in_changes_between_members_as_percent_of_their_mean_size": 9.4}, "r²SCAN-D4 against ωB97M-V": {"on_each_member's_sign": {"agree": 8, "disagree": 1, "too_close_to_tell": 2}, "on_each_pair's_order": {"agree": 51, "disagree": 0, "too_close_to_tell": 4}, "mean_difference": 0.779, "mean_absolute_difference_as_percent_of_the_mean_size": 54.9, "mean_absolute_difference_in_changes_between_members_as_percent_of_their_mean_size": 20.5}, "B2GP-PLYP-D3(BJ) against ωB97M-V": {"on_each_member's_sign": {"agree": 8, "disagree": 1, "too_close_to_tell": 2}, "on_each_pair's_order": {"agree": 47, "disagree": 2, "too_close_to_tell": 6}, "mean_difference": 0.998, "mean_absolute_difference_as_percent_of_the_mean_size": 70.4, "mean_absolute_difference_in_changes_between_members_as_percent_of_their_mean_size": 23.0}, "CCSD(T) against ωB97M-V": {"on_each_member's_sign": {"agree": 4, "disagree": 0, "too_close_to_tell": 3}, "on_each_pair's_order": {"agree": 20, "disagree": 0, "too_close_to_tell": 1}, "mean_difference": 0.611, "mean_absolute_difference_as_percent_of_the_mean_size": 50.2, "mean_absolute_difference_in_changes_between_members_as_percent_of_their_mean_size": 11.5}}}]}